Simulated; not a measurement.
{"material": "amorphous B₅₁Al₂₁Si₁₆Ca₁₂ oxide", "family": "silicate glasses and oxynitrides", "design": {"base": "B", "second": "Ca", "second_percent": 12, "third": "Al", "third_percent": 21, "fourth": "Si", "fourth_percent": 16, "nitrogen": 0}, "nominal_atomic_percent": {"Al": 8.33, "B": 20.24, "Ca": 4.76, "O": 60.32, "Si": 6.35}, "method": "One cell of this glass, which learned potentials quenched from the melt and DFT then relaxed. One cell's values scatter about the glass's. Springs kept the hot anions from pairing. So fast a quench leaves more disorder than a real glass has, and the composition may really crystallise or unmix. VASP then calculated the cells in r²SCAN+rVV10 at one k-point, without spin. A cell counts as relaxed if no force is over 0.15 eV/Å. A learned potential proposes how the ions follow a strain or a field, and directions in which it slides are pinned. That can leave one cell's modulus a fifth too high. The moduli are Voigt's averages, an upper bound. Neighbours are counted within 1.32 times the cation's usual distance to its three nearest anions, and their means are over the cations. The mean bond length averages each kind of bond's median. The formation energy is from the elements' crystals and molecules, whose runs had their own cutoff and k-meshes, with no correction. The electrons' responses are plain r²SCAN's. The spectrum is of independent electrons on a finer mesh, with the empty bands raised by HSE06's shift. Tauc's line is fitted where α is 30,000 to 200,000 per cm, and no gap is given where it ends well below the cells' lowest transitions. The index is at 633 nm, from ε∞ in a finite field, with that spectrum's dispersion.", "check_against_measurements": {"summary": "Against measurements on dense films and bulk glasses of oxides and oxynitrides, this method's mean error, and its root-mean-square error in a change, were: density 1% low and 5% (45 cases); Young's modulus 18% low and 21% (29 cases); index 1% high and 3% (34 cases); dielectric constant κ 3% low and 37% (76 cases); Tauc gap 13% low and 23% (31 cases, and 1 with no value). Over amorphous materials of all sorts, they were 1% high and 2% for 50 bond lengths, and 1% high and 13% for 53 coordination numbers. No formation energy or thermal conductivity was compared.", "properties": {"density": {"bar": "met", "least_change_taken_as_resolved": "12%"}, "Young's modulus": {"bar": "missed, with an error in a change of 21% (23% among films), against a bar of 11% and 64% for predicting no change", "least_change_taken_as_resolved": "26%"}, "refractive index": {"bar": "missed, with an error in a change of 4.1% among films, against a bar of 3.5% and 19% for predicting no change", "least_change_taken_as_resolved": "7%"}, "dielectric constant κ": {"bar": "missed, with an error in a change of 37% (45% among films), against a bar of 15% and 90% for predicting no change", "least_change_taken_as_resolved": "57%"}, "Tauc gap": {"bar": "missed, with an error in a change of 23%, against a bar of 9% and 39% for predicting no change", "least_change_taken_as_resolved": "26%"}, "mean bond length": {"bar": "missed, with an error in a change of 2.7% among films, against a bar of 2% and 22% for predicting no change", "least_change_taken_as_resolved": "4%"}, "mean coordination number": {"bar": "missed, with an error in a change of 13% (15% among films), against a bar of 10% and 69% for predicting no change", "least_change_taken_as_resolved": "17%"}}}, "atoms_in_the_cell": {"Al": 8, "B": 20, "Ca": 5, "O": 59, "Si": 6}, "density_g_per_cm3": 2.347, "youngs_modulus_gpa": 44.676, "mean_coordination": 3.769, "mean_bond_length_angstrom": 1.715, "formation_energy_ev_per_atom": -2.835, "static_dielectric_constant": 5.665, "refractive_index": 1.547, "tauc_gap_ev": 6.979, "bulk_modulus_gpa": 35.819, "shear_modulus_gpa": 17.288, "electronic_dielectric_constant": 2.362, "hse06_gap_between_levels_at_gamma_ev": 5.766, "failures": [], "structure_from_the_learned_potential": {"cubic_cell_side_angstrom": 10.786, "positions_angstrom": {"Al": [[10.671, 10.371, 10.237], [5.807, 6.913, 3.729], [10.509, 8.26, 4.451], [6.764, 2.903, 0.723], [8.412, 9.935, 7.951], [0.864, 2.756, 0.784], [4.396, 0.137, 2.241], [3.577, 6.98, 7.299]], "B": [[7.06, 10.462, 2.23], [7.575, 2.244, 5.421], [6.934, 5.295, 10.185], [9.337, 7.457, 0.508], [2.143, 8.476, 5.488], [0.492, 8.031, 9.636], [3.752, 8.762, 3.653], [3.586, 2.366, 3.602], [7.123, 10.563, 5.767], [5.6, 8.552, 6.148], [0.541, 5.655, 4.308], [3.729, 1.572, 8.307], [1.915, 1.565, 9.891], [5.748, 9.643, 0.345], [0.981, 2.67, 6.534], [1.505, 2.939, 2.93], [0.582, 7.602, 7.142], [8.462, 7.137, 2.885], [9.539, 10.054, 2.272], [2.997, 6.019, 9.831]], "Ca": [[3.945, 3.979, 0.836], [3.626, 9.413, 9.331], [1.112, 0.401, 4.017], [0.867, 5.962, 1.424], [8.153, 6.865, 6.341]], "O": [[4.499, 10.143, 0.634], [3.769, 2.791, 7.732], [1.816, 3.955, 2.064], [8.303, 10.044, 6.197], [2.431, 2.549, 10.65], [8.47, 2.77, 0.531], [6.899, 9.844, 1.005], [7.175, 6.975, 2.642], [2.272, 2.595, 4.034], [6.103, 4.368, 10.696], [0.815, 6.819, 3.801], [6.399, 6.397, 9.58], [1.243, 9.13, 9.938], [4.822, 0.801, 8.439], [3.268, 7.098, 9.032], [0.677, 1.608, 5.99], [8.318, 5.193, 10.299], [10.417, 9.566, 3.22], [2.544, 0.986, 8.815], [8.245, 7.912, 10.693], [5.443, 5.224, 3.853], [2.902, 4.748, 9.22], [1.969, 7.771, 6.719], [8.505, 2.468, 6.399], [5.979, 3.255, 2.216], [8.315, 10.454, 2.774], [0.411, 7.343, 8.457], [10.41, 7.601, 6.225], [2.835, 6.041, 0.368], [8.983, 7.384, 4.124], [7.925, 4.964, 7.25], [3.3, 8.202, 4.872], [9.289, 3.253, 8.798], [4.697, 8.295, 7.17], [6.103, 7.51, 5.399], [3.688, 1.743, 2.385], [3.481, 5.34, 6.76], [9.889, 9.986, 8.788], [6.008, 0.211, 2.852], [6.727, 2.785, 8.279], [9.921, 10.184, 0.989], [7.671, 8.287, 8.155], [1.408, 3.688, 7.227], [7.315, 0.231, 8.726], [0.271, 4.502, 4.637], [9.418, 7.025, 1.819], [5.958, 1.682, 10.567], [0.604, 2.035, 2.409], [5.811, 8.832, 10.008], [4.585, 2.818, 4.366], [7.178, 3.303, 4.631], [6.965, 1.042, 5.277], [1.154, 9.247, 5.086], [5.934, 9.851, 5.896], [0.664, 1.202, 10.36], [10.595, 7.4, 10.693], [4.676, 8.052, 3.006], [3.274, 9.986, 3.264], [10.683, 4.076, 0.154]], "Si": [[6.305, 1.4, 9.01], [2.933, 4.178, 7.702], [9.196, 3.802, 10.321], [7.078, 7.859, 9.578], [8.111, 3.458, 7.644], [5.862, 3.68, 3.769]]}}, "structure_relaxed_by_dft": {"cubic_cell_side_angstrom": 10.728, "positions_angstrom": {"Al": [[10.634, 10.362, 10.186], [5.696, 6.817, 3.629], [10.4, 8.242, 4.454], [6.761, 2.834, 0.72], [8.428, 9.846, 7.856], [0.908, 2.799, 0.857], [4.306, 0.099, 2.242], [3.569, 6.948, 7.223]], "B": [[6.973, 10.355, 2.257], [7.603, 2.266, 5.382], [6.904, 5.275, 10.168], [9.273, 7.432, 0.5], [2.096, 8.396, 5.443], [0.494, 8.024, 9.596], [3.634, 8.614, 3.544], [3.542, 2.344, 3.694], [7.154, 10.497, 5.664], [5.547, 8.527, 6.038], [0.465, 5.599, 4.281], [3.756, 1.573, 8.269], [1.966, 1.598, 9.915], [5.69, 9.625, 0.32], [0.993, 2.609, 6.488], [1.461, 3.031, 3.037], [0.559, 7.541, 7.12], [8.377, 7.093, 2.855], [9.468, 10.016, 2.257], [2.984, 5.999, 9.753]], "Ca": [[3.966, 4.078, 0.973], [3.589, 9.382, 9.25], [1.132, 0.399, 3.972], [0.883, 6.002, 1.44], [8.058, 6.829, 6.268]], "O": [[4.437, 10.116, 0.611], [3.782, 2.782, 7.677], [1.821, 4.015, 2.138], [8.326, 9.939, 6.097], [2.491, 2.569, 10.692], [8.472, 2.767, 0.545], [6.838, 9.816, 0.992], [7.092, 6.914, 2.592], [2.256, 2.69, 4.132], [6.094, 4.341, 10.714], [0.762, 6.776, 3.822], [6.344, 6.366, 9.556], [1.267, 9.115, 9.9], [4.845, 0.782, 8.349], [3.279, 7.076, 8.955], [0.684, 1.522, 5.994], [8.293, 5.19, 10.263], [10.356, 9.517, 3.194], [2.584, 1.014, 8.831], [8.189, 7.903, 10.619], [5.328, 5.118, 3.669], [2.844, 4.738, 9.133], [1.937, 7.678, 6.665], [8.524, 2.489, 6.37], [5.968, 3.055, 2.23], [8.236, 10.374, 2.781], [0.422, 7.3, 8.438], [10.308, 7.561, 6.218], [2.836, 6.029, 0.357], [8.881, 7.361, 4.099], [7.886, 4.971, 7.246], [3.229, 8.087, 4.793], [9.298, 3.269, 8.762], [4.647, 8.296, 7.069], [5.994, 7.459, 5.276], [3.578, 1.673, 2.5], [3.512, 5.312, 6.677], [9.884, 9.896, 8.734], [5.89, 0.053, 2.916], [6.733, 2.78, 8.239], [9.843, 10.171, 0.975], [7.624, 8.231, 8.074], [1.424, 3.662, 7.123], [7.351, 0.225, 8.605], [0.186, 4.43, 4.553], [9.344, 6.983, 1.807], [5.986, 1.619, 10.487], [0.582, 2.11, 2.485], [5.766, 8.824, 9.912], [4.597, 2.739, 4.425], [7.171, 3.343, 4.622], [7.036, 1.05, 5.191], [1.123, 9.212, 5.09], [5.953, 9.806, 5.795], [0.701, 1.242, 10.361], [10.541, 7.406, 10.658], [4.514, 7.871, 2.867], [3.153, 9.844, 3.174], [10.673, 4.11, 0.189]], "Si": [[6.325, 1.367, 8.926], [2.938, 4.162, 7.622], [9.196, 3.814, 10.288], [7.025, 7.831, 9.506], [8.112, 3.464, 7.62], [5.834, 3.59, 3.747]]}}, "run_times": ["melt and quench on the learned potential PET-MAD-S 1.6 (with VASP's single points, to correct its pressure), 6 runs (98 to 103 atoms): 4,577 to 7,759 s each on 4 vCPUs (AMD EPYC, Intel Xeon).", "r²SCAN+rVV10 relaxation in VASP, 6 runs (98 to 103 atoms): 282 to 1,179 s each on 16 vCPUs (AMD EPYC, Intel Xeon).", "r²SCAN response to a field in VASP, 4 runs (98 to 103 atoms): 940 to 2,148 s each on 16 vCPUs (AMD EPYC, Intel Xeon).", "r²SCAN+rVV10 force constants in VASP, 4 runs (98 to 103 atoms): 465 to 1,528 s each on 16 vCPUs (AMD EPYC, Intel Xeon).", "r²SCAN+rVV10 elastic constants in VASP, 6 runs (98 to 103 atoms): 704 to 1,149 s each on 16 vCPUs (AMD EPYC).", "HSE06 levels in VASP, 4 runs (98 to 103 atoms): 105 to 154 s each on 16 vCPUs (AMD EPYC).", "r²SCAN optical spectrum in VASP, 4 runs (98 to 103 atoms): 404 to 618 s each on 16 vCPUs (AMD EPYC, Intel Xeon).", "r²SCAN response to a field in VASP (again, by damped steps, as the Born charges had missed their sum rule) (103 atoms): 1,885 s on 16 vCPUs (AMD EPYC)."]}